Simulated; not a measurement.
{"formula": "RbAuI3", "space_group": "C2/m", "property": "relaxed structure and ground state", "method": {"name": "BLYP", "program": "dft", "in_general": "The crystal is relaxed with density functional theory in a plane-wave PAW code, using BLYP, a GGA functional, with spin. DFT starts from a learned potential's guess (PET-MAD or PET-OMat) where that lies near the starting structure, and from the starting structure too where the guess goes far. A few collinear magnetic orders are tried wherever a moment survives, and the relaxation keeps the starting symmetry unless such an order lowers it. All this is at 0 K, for perfectly ordered crystals, without zero-point energy, spin–orbit coupling, a Hubbard U or long-range dispersion forces.", "caveats": ["Spin–orbit coupling, which is left out, may narrow this gap. In our tests on 207 iodides, pooled over methods from PBE and r²SCAN to hybrids and G₀W₀, it took 0.2 eV off the gap in the median, and up to 0.5."]}, "values": {"volume_Å3_per_atom": 53.18, "density_g_per_cm3": 4.14, "formation_energy_eV_per_atom": -0.751, "band_gap_eV": 0.72, "least_direct_gap_eV": 0.8, "magnetic_order": "none"}, "structure": {"cell": {"a": 13.529, "b": 8.426, "c": 9.935, "beta": 110.08}, "sites": [["Rb", "4i", 0.2003, 0, 0.7205], ["Au", "2a", 0, 0, 0], ["Au", "2d", 0, 0.5, 0.5], ["I", "4i", 0.2065, 0, 0.1095], ["I", "8j", 0.063, 0.2708, 0.3524]], "relaxed_in": "BLYP", "starting_structure": "a measured one from the Crystallography Open Database", "before_relaxation": {"space_group": "C2/m", "cell": {"a": 13.594, "b": 7.932, "c": 8.725, "beta": 119.74}, "sites": [["Rb", "4i", 0.2328, 0, 0.7357], ["Au", "2a", 0, 0, 0], ["Au", "2d", 0, 0.5, 0.5], ["I", "4i", 0.2172, 0, 0.1493], ["I", "8j", 0.0357, 0.2656, 0.3177]]}}, "measured": ["Measured at 295 K: a = 13.594 Å, b = 7.932 Å, c = 8.725 Å and β = 119.74° (Matsushita et al., Acta Crystallographica E, 2005; COD 2206809). The relaxed volume is 30.2% larger. In the measured cell, the relaxed fractional coordinates put the farthest atom 0.39 Å from its measured place. One Rb atom's 9 nearest I in the measured crystal lie at a mean of 3.94 Å, and in the relaxed one the same atoms lie at a mean of 4.16 Å. One Au atom's 4 nearest I in the measured crystal lie at a mean of 2.64 Å, and in the relaxed one the same atoms lie at a mean of 2.73 Å. Either the calculation or the measurement may be at fault, since published coordinates are often much less sure than the cell."], "notes_on_the_results": {"notes": ["Relaxed RbAuI₃: space group C2/m, 10 atoms in the primitive cell, 53.18 Å³ per atom, 4.14 g/cm³", "Neighbours: Rb has 9 I at 3.84 to 4.55 Å and 1 Au at 4.50 Å. Au1 has 2 I at 2.63 Å (180° apart). Au2 has 4 I at 2.73 Å [AuI₄ square]. I1 has 1 Au at 2.63 Å and 3 Rb (1 at 3.84 and 2 at 4.55 Å). I2 has 1 Au at 2.73 Å and 3 Rb (1 at 4.01, 1 at 4.08 and 1 at 4.17 Å).", "DFT ends in this structure from a learned potential's guess, which lay near the starting structure.", "Formation energy: −0.751 eV per atom, from bcc Rb (space group Im-3m), fcc Au (space group Fm-3m) and solid I₂ (space group Cmce).", "Magnetism: no moments survive from a start with parallel spins.", "Band gap (BLYP): 0.72 eV, indirect, from the zone-boundary point k = (1, 0, 0) to the zone-boundary point k = (0.5, 0.5, 0). The least direct gap is 0.80 eV, at the zone-boundary point k = (0.5, 0.5, 0). Spin–orbit coupling, which is left out, may narrow this gap. In our tests on 207 iodides, pooled over methods from PBE and r²SCAN to hybrids and G₀W₀, it took 0.2 eV off the gap in the median, and up to 0.5. Here k is in the reciprocal axes of the conventional cell."]}, "run_times": {"this_calculation": ["BLYP single point, 2 runs (10 atoms): 18 s (24 k-points, spin-polarised) and 22 s (120 k-points) on 4 vCPUs (Intel Xeon).", "BLYP relaxation (10 atoms, 48 k-points, 11 steps): 69 s on 4 vCPUs (Intel Xeon).", "BLYP relaxation, 2 runs (10 atoms, 2 steps): 9 s (72 k-points) and 12 s (45 k-points) on 16 vCPUs (Intel Xeon).", "BLYP single point with band energies (10 atoms, 48 k-points, bands at 91 k-points): 12 s on 16 vCPUs (Intel Xeon).", "BLYP single point with band energies (10 atoms, 48 k-points, bands at 40 k-points): 28 s on 4 vCPUs (Intel Xeon).", "Together these used 18 vCPU-minutes."]}}